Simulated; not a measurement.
{"material": "amorphous Dy₀.₇Hf₀.₃O₁.₆₅ on GaN", "family": "amorphous insulators on GaN and silicon carbide", "design": {"channel": "GaN", "host": "Dy", "guest": "Hf", "share": 0.3, "nitrogen": 0}, "what": "one cell of amorphous Dy₀.₇Hf₀.₃O₁.₆₅", "formula": "Dy26Hf11O61", "method": "Quenched from the melt with the learned potential PET-MAD, which also gave the vibrations, and relaxed with its cell in r²SCAN (our DFT code). The gap with vibrations is from one snapshot, so its difference from the gap at rest is noisy. A gap is at Γ. It passes over one filled level for every 20 anions, and up to as many empty ones that are spread over fewer than ten atoms. The optical permittivity is from r²SCAN in VASP.", "check_against_measurements": {"summary": "Barriers for holes were compared with 18 photoemission values from three groups, mostly of simple oxides on GaN. A change of insulator within one group's values was 0.63 eV off, against 1.03 eV for predicting no change, but among the metal oxides alone it was hardly better than predicting no change. Barriers for electrons failed the same check (1.6 eV off, no better than no change), and oxynitrides, the interface's own dipole and the other properties are unchecked.", "properties": {"barrier for holes": {"bar": "missed, with an error in a change of 0.63 eV, where 0.5 was allowed and predicting no change gives 1.03", "least_change_taken_as_resolved": "0.65 eV"}}, "failed": {"barrier for electrons": "an error in a change of 1.63 eV, against a bar of 0.50 and 1.60 for predicting no change"}}, "known_limit": "Against 12 measured cases on GaN and SiC, ten of this method's conduction edges were within about 0.8 eV, as often high as low. MgO's was about 3 eV too low, and that of an oxide of Al and Ti 1.5 eV too high. So a change in the barrier for electrons between insulators was no better than predicting none. Where our DFT code holds a lanthanide's 4f shell in the core, it uses pslibrary's PAW files with an added f projector. That projector was set by agreement with VASP, so a repeat in VASP isn't wholly independent.", "caveats": ["The learned potential treated Dy as Y. DFT has Dy with its 4f shell in the core, so the edges leave out any 4f levels.", "By our own rule, a cell is partly crystallised if its cations' strongest Bragg peak is over half a perfect crystal's. Glassy ones have 0.15 to 0.4 of it, and some lie between.", "The hybrid's gaps of these glasses can miss those of real films by about 2 eV either way. Silica's is 9.9 eV against a measured 8.9 (Afanas'ev and Stesmans, 2000), and MgO's barriers on GaN are 2.3 eV for holes and 0.1 for electrons, against a measured 1.2 and 2.8 (Supardan and colleagues, 2019)."], "quench_ps": 13.8, "partly_crystallised": false, "density_g_cm3": 8.385, "optical_permittivity_zz": 3.826, "gap_ev": {"r2scan": 3.809, "hse06": 4.756, "dielectric_dependent_pbe0": 5.596, "dielectric_dependent_pbe0_with_vibrations": 5.617}, "cations": {"Dy": {"anions_around": 6.808, "median_bond_angstrom": 2.319}, "Hf": {"anions_around": 6.273, "median_bond_angstrom": 2.108}}, "largest_force_left_ev_angstrom": 0.029, "structure_from_learned_potential": {"lattice_angstrom": [[11.305, 0.0, 0.0], [0.0, 11.305, 0.0], [0.0, 0.0, 11.305]], "sites_fractional": [["O", 0.1044, 0.059, 0.9568], ["Dy", 0.2656, 0.9479, 0.3418], ["Dy", 0.1823, 0.4073, 0.9264], ["O", 0.5643, 0.9314, 0.1765], ["Dy", 0.2895, 0.5139, 0.1827], ["Dy", 0.651, 0.8738, 0.8211], ["O", 0.0667, 0.8567, 0.7106], ["O", 0.9114, 0.5792, 0.4168], ["Hf", 0.1821, 0.9457, 0.8297], ["O", 0.8134, 0.9101, 0.1612], ["O", 0.8368, 0.3152, 0.3136], ["O", 0.6585, 0.5124, 0.4613], ["O", 0.5698, 0.9979, 0.9483], ["O", 0.3784, 0.4706, 0.9982], ["Hf", 0.7777, 0.5069, 0.3187], ["Dy", 0.9539, 0.1482, 0.9041], ["O", 0.2229, 0.6956, 0.2849], ["O", 0.1356, 0.5416, 0.0667], ["O", 0.3125, 0.0444, 0.7202], ["Dy", 0.2416, 0.1183, 0.0876], ["O", 0.4331, 0.5728, 0.332], ["Dy", 0.0387, 0.3729, 0.1641], ["O", 0.804, 0.6973, 0.9332], ["O", 0.5415, 0.9917, 0.7085], ["O", 0.7096, 0.5933, 0.7024], ["O", 0.3277, 0.9835, 0.9377], ["O", 0.7109, 0.1328, 0.6005], ["O", 0.0712, 0.9255, 0.3384], ["O", 0.5051, 0.5168, 0.7658], ["Dy", 0.0467, 0.7282, 0.3747], ["O", 0.9997, 0.321, 0.9642], ["Dy", 0.7642, 0.3172, 0.1185], ["O", 0.0958, 0.8202, 0.9333], ["Dy", 0.4883, 0.3359, 0.0761], ["O", 0.3714, 0.2549, 0.5687], ["O", 0.3428, 0.112, 0.2655], ["O", 0.8996, 0.0868, 0.4532], ["Hf", 0.388, 0.3888, 0.7032], ["Dy", 0.1704, 0.6864, 0.6734], ["O", 0.4057, 0.1908, 0.9913], ["Hf", 0.7979, 0.2359, 0.4751], ["Dy", 0.1592, 0.7515, 0.0993], ["Dy", 0.381, 0.6357, 0.8796], ["O", 0.6529, 0.3964, 0.9849], ["Dy", 0.6032, 0.8052, 0.3344], ["Hf", 0.2079, 0.182, 0.6412], ["O", 0.2619, 0.5234, 0.7669], ["Dy", 0.9247, 0.8213, 0.8474], ["O", 0.8606, 0.4939, 0.1581], ["O", 0.5967, 0.2502, 0.438], ["Dy", 0.5346, 0.095, 0.3023], ["Hf", 0.5667, 0.5972, 0.5979], ["O", 0.3964, 0.3483, 0.2669], ["O", 0.0867, 0.1746, 0.234], ["O", 0.6276, 0.1726, 0.1444], ["O", 0.4978, 0.2408, 0.7542], ["Dy", 0.7597, 0.9501, 0.5394], ["Dy", 0.3932, 0.8916, 0.6051], ["O", 0.2154, 0.8287, 0.5156], ["Hf", 0.5307, 0.1566, 0.5906], ["O", 0.1998, 0.0822, 0.486], ["O", 0.1416, 0.3047, 0.5364], ["Hf", 0.5162, 0.4149, 0.3791], ["O", 0.7985, 0.8409, 0.7021], ["Dy", 0.6674, 0.5607, 0.8834], ["O", 0.4168, 0.8253, 0.3874], ["Dy", 0.946, 0.0445, 0.2608], ["Dy", 0.839, 0.6745, 0.5859], ["O", 0.2545, 0.2891, 0.7802], ["Dy", 0.8328, 0.7113, 0.1236], ["Dy", 0.4302, 0.8688, 0.0549], ["Dy", 0.2285, 0.2518, 0.3607], ["O", 0.2177, 0.3174, 0.0942], ["O", 0.1432, 0.4251, 0.3138], ["O", 0.5513, 0.7304, 0.9068], ["O", 0.2971, 0.8022, 0.7801], ["Dy", 0.0368, 0.4575, 0.5181], ["O", 0.6297, 0.4161, 0.2393], ["O", 0.4497, 0.4629, 0.5474], ["Hf", 0.3261, 0.673, 0.4291], ["O", 0.8772, 0.3516, 0.5629], ["O", 0.3438, 0.6986, 0.0595], ["O", 0.8071, 0.9749, 0.9122], ["O", 0.4584, 0.0383, 0.4865], ["Dy", 0.0529, 0.9646, 0.5439], ["O", 0.4141, 0.6948, 0.5948], ["O", 0.9142, 0.8302, 0.491], ["O", 0.1777, 0.5985, 0.5], ["O", 0.6746, 0.9783, 0.377], ["Hf", 0.7118, 0.0211, 0.0713], ["O", 0.9968, 0.7294, 0.196], ["O", 0.853, 0.1417, 0.0827], ["Hf", 0.4444, 0.0923, 0.8529], ["O", 0.2622, 0.918, 0.1501], ["O", 0.9969, 0.6013, 0.664], ["O", 0.6454, 0.7556, 0.5244], ["O", 0.0723, 0.0888, 0.7197], ["O", 0.7121, 0.6635, 0.2614]]}, "structure_after_r2scan": {"lattice_angstrom": [[11.282, 0.335, 0.146], [0.335, 10.881, 0.113], [0.146, 0.113, 11.571]], "sites_fractional": [["O", 0.0745, 0.969, 0.9546], ["Dy", 0.2692, 0.9365, 0.3274], ["Dy", 0.2313, 0.3883, 0.9327], ["O", 0.4852, 0.9183, 0.2375], ["Dy", 0.2907, 0.5483, 0.1693], ["Dy", 0.6654, 0.8612, 0.8399], ["O", 0.0662, 0.8618, 0.7092], ["O", 0.9323, 0.5929, 0.416], ["Hf", 0.1976, 0.9392, 0.8129], ["O", 0.6971, 0.86, 0.1029], ["O", 0.8478, 0.2823, 0.3125], ["O", 0.6489, 0.5586, 0.448], ["O", 0.5711, 0.0159, 0.9553], ["O", 0.3939, 0.4842, 0.0008], ["Hf", 0.7975, 0.5111, 0.3426], ["Dy", 0.9751, 0.1296, 0.9133], ["O", 0.204, 0.7129, 0.2761], ["O", 0.1375, 0.5345, 0.0574], ["O", 0.3217, 0.0512, 0.7202], ["Dy", 0.2333, 0.1352, 0.0962], ["O", 0.4048, 0.5537, 0.3313], ["Dy", 0.0587, 0.392, 0.1648], ["O", 0.8006, 0.6942, 0.917], ["O", 0.5498, 0.9756, 0.7273], ["O", 0.7042, 0.599, 0.7048], ["O", 0.3299, 0.9765, 0.9306], ["O", 0.7068, 0.1591, 0.6146], ["O", 0.0674, 0.947, 0.3408], ["O", 0.4905, 0.5289, 0.7623], ["Dy", 0.0111, 0.7556, 0.3386], ["O", 0.0858, 0.2604, 0.9945], ["Dy", 0.7613, 0.3195, 0.136], ["O", 0.149, 0.754, 0.8888], ["Dy", 0.4775, 0.3199, 0.0804], ["O", 0.3492, 0.2639, 0.5386], ["O", 0.3332, 0.1132, 0.2702], ["O", 0.8977, 0.0893, 0.4738], ["Hf", 0.3522, 0.4258, 0.6693], ["Dy", 0.1657, 0.677, 0.6841], ["O", 0.3731, 0.2137, 0.9673], ["Hf", 0.7981, 0.2451, 0.4831], ["Dy", 0.1489, 0.7965, 0.0746], ["Dy", 0.3621, 0.6593, 0.8841], ["O", 0.6541, 0.3912, 0.9956], ["Dy", 0.5999, 0.7987, 0.3488], ["Hf", 0.209, 0.1758, 0.6272], ["O", 0.2576, 0.5305, 0.7916], ["Dy", 0.942, 0.8209, 0.8518], ["O", 0.8743, 0.4876, 0.1716], ["O", 0.6256, 0.257, 0.4256], ["Dy", 0.5315, 0.1008, 0.3099], ["Hf", 0.5636, 0.599, 0.6041], ["O", 0.4481, 0.3099, 0.2811], ["O", 0.0985, 0.1979, 0.2379], ["O", 0.6247, 0.1686, 0.1439], ["O", 0.4752, 0.2488, 0.7434], ["Dy", 0.728, 0.9581, 0.5496], ["Dy", 0.4147, 0.8977, 0.5977], ["O", 0.1453, 0.7553, 0.4985], ["Hf", 0.5323, 0.2085, 0.5827], ["O", 0.2301, 0.0148, 0.5196], ["O", 0.1077, 0.2595, 0.5061], ["Hf", 0.5323, 0.4246, 0.3746], ["O", 0.8112, 0.8437, 0.7083], ["Dy", 0.6422, 0.5528, 0.8788], ["O", 0.3925, 0.8073, 0.4205], ["Dy", 0.9489, 0.0974, 0.2794], ["Dy", 0.8463, 0.6736, 0.5941], ["O", 0.2354, 0.3089, 0.7441], ["Dy", 0.8204, 0.69, 0.1066], ["Dy", 0.4444, 0.8742, 0.0645], ["Dy", 0.252, 0.2764, 0.3516], ["O", 0.2676, 0.3374, 0.1408], ["O", 0.1418, 0.4532, 0.3227], ["O", 0.5414, 0.7314, 0.9191], ["O", 0.313, 0.8087, 0.7428], ["Dy", 0.0508, 0.4551, 0.5089], ["O", 0.6529, 0.4409, 0.2501], ["O", 0.5095, 0.4179, 0.5599], ["Hf", 0.2936, 0.6589, 0.4358], ["O", 0.8494, 0.4079, 0.5147], ["O", 0.3364, 0.716, 0.0654], ["O", 0.8201, 0.9858, 0.9098], ["O", 0.504, 0.0539, 0.5032], ["Dy", 0.0421, 0.9515, 0.5378], ["O", 0.3912, 0.6549, 0.5878], ["O", 0.8915, 0.8357, 0.4865], ["O", 0.235, 0.5101, 0.5509], ["O", 0.6869, 0.9681, 0.3637], ["Hf", 0.7175, 0.0267, 0.0551], ["O", 0.9704, 0.7814, 0.1503], ["O", 0.8642, 0.1324, 0.0951], ["Hf", 0.4438, 0.0924, 0.8389], ["O", 0.2503, 0.94, 0.1402], ["O", 0.0026, 0.5858, 0.659], ["O", 0.6067, 0.7858, 0.5501], ["O", 0.0863, 0.0988, 0.7457], ["O", 0.7509, 0.6806, 0.2817]]}, "run_times": ["r²SCAN and HSE06 on the channel's crystal in our DFT code (4 atoms): 11 s on 16 vCPUs (Intel Xeon).", "melt, quench and vibrations of the glass with PET-MAD, 6 runs (98 atoms): 1,525 to 2,389 s each on 4 vCPUs (AMD EPYC).", "r²SCAN relaxation of the glass in our DFT code, 6 runs (98 atoms): 122 to 829 s each on 16 vCPUs (AMD EPYC).", "levels of the glass in our DFT code, once with HSE06 and twice with dielectric-dependent PBE0, 6 runs (98 atoms): 315 to 816 s each on 16 vCPUs (AMD EPYC, Intel Xeon).", "melt and quench of the insulator on the channel with PET-MAD, 10 runs (283 atoms): 979 to 1,652 s each on 16 vCPUs (AMD EPYC, Intel Xeon).", "r²SCAN relaxation of the stack in our DFT code, 10 runs (373 atoms): 483 to 778 s each on 16 vCPUs (Intel Xeon)."]}